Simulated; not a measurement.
{"material": "amorphous SiO₂/largely crystalline HfO₂ with an oxide layer of 50% Dy and 50% Ga", "family": "dipole layers between amorphous silica and largely crystalline hafnia", "design": {"dopant": "Ga", "codopant": "Dy", "share": 50}, "added_cations_1e14_per_cm2": {"Dy": 3.63, "Ga": 3.63}, "method": "Learned potentials made this structure. NEP89 quenched the two films, and PET-MAD relaxed them, and then, with every mass set to 25 u, melted the middle of the stack at 5000 K, held it at 3200 K for 4.5 ps, cooled it to 1400 K in 9 ps and then to 100 K, and relaxed it. r²SCAN in our DFT code at 500 eV (PAW, Γ point, dipole correction) then relaxed it for up to 12 steps, towards 0.12 eV/Å. Atoms tagged 0 stayed where the potentials put them, and those tagged 2 moved as one body. The undoped stacks' and crystalline oxides' values were calculated beforehand in our DFT code, with the same PAW files. A threshold shift is the vacuum step of a blank, which is the same stack with a layer of HfO₂, less this stack's. The learned potential is poor for open 4f shells, so it melted Y in place of Dy, and only the DFT relaxation tells the two apart. There Dy is trivalent, with its 4f electrons held in the core, so their levels are left out of the gap.", "check_against_measurements": "This method missed its check: for six elements, differences between mean shifts were 0.32 V off, where 0.25 was allowed and predicting no change gives 0.44. That supports a large change's direction, and not its size. The other quantities are unchecked. Measured with Dy alone, in other stacks: about −0.25 V from a 1 nm cap, of which an unknown share reached the interface (Van Elshocht et al., Journal of Vacuum Science and Technology B 27, 209, 2009). No measured shift was compared for Ga.", "limits": "There is no silicon channel, gate metal or fixed charge, and the layer was put at the interface by hand. The potentials have no explicit long-range electrostatics. PET-MAD's energies favour large dipoles more than r²SCAN's do, so it probably exaggerates differences between layers. The slab's free faces can set its gap. The melt's height is fixed by an assumed volume for each oxide, which the added thickness mostly repeats.", "note": "This is one small glass. Its step scatters from glass to glass by 0.6 to 1.2 V, depending on the layer, so only the mean of many is a prediction. A state's shares are as our DFT code divides it among the atoms, and another division would give other shares.", "caution": "Some of these results are doubtful; see the notes after them.", "zero_of_the_shifts": "The blank only adds HfO₂ to HfO₂, which should shift nothing, yet its vacuum step lies 0.26 ± 0.05 V from that of the stack with no layer, for an unknown cause. So the zero of these shifts is unsure by about that much, and those from the blank were mostly more negative than the measured ones. This layer's mean shift is negative from the blank and positive from the stack with no layer, so the calculation doesn't show which way it moves a threshold.", "threshold_shift_of_all_cells_V": {"mean": -0.204, "standard_error": 0.069, "cells": 127, "mean_from_the_stack_with_no_layer": 0.061}, "r2SCAN": {"vacuum_step_hafnia_less_silica_eV": -0.774, "slab_gap_eV": 3.813, "highest_filled_state_shares": {"O": 0.95, "Si": 0.0, "Hf": 0.05, "Ga": 0.0, "Dy": 0.0}, "lowest_empty_state_shares": {"O": 0.63, "Si": 0.08, "Hf": 0.12, "Ga": 0.1, "Dy": 0.08}, "threshold_shift_V": -0.317, "largest_force_left_eV_per_angstrom": 0.059, "dopants": {"Dy": {"effective_coordination_number": 5.53, "oxygen_bond_angstrom": 2.275, "share_of_its_oxygens_on_Si": 0.55, "share_of_its_oxygens_on_Hf": 0.64}, "Ga": {"effective_coordination_number": 3.85, "oxygen_bond_angstrom": 1.823, "share_of_its_oxygens_on_Si": 0.67, "share_of_its_oxygens_on_Hf": 0.27}}, "Si_O_Si_bridges": 36, "oxygens_on_one_Si": 24, "O_O_bonds": 0}, "structure_from_the_learned_potentials": {"cell_angstrom": [10.5, 10.5, 29.0], "elements": "O O O Si O O Si Si O O O O O O Si O O Si Si O O O Si O O Si Si Si Si O O O Si Si O O O O O O O O O Si O Si O O O O O O Si Si Si O Si O Si O Si O O Si O Si Si O O O O O O O Hf Hf O O O Hf O O O Hf O Hf Hf O O O O Hf O Hf O O Hf O Hf O Hf O O Hf O Hf O O O O O O Hf O O O O Hf Hf Hf O O O O O Hf O Hf O O O Hf Hf Hf O O Hf O Hf O O O O O Ga O O Ga O Ga O O O O O Dy O O Dy Dy Dy O O Ga", "tags": "01010100010011000111100111110000001010000111001100110011100000001111001121211112211112222111111121111222212212222111221122211112121121122122112111111111111111111111", "positions_angstrom": [[1.491, 1.993, 8.851], [2.084, 4.047, 10.414], [9.067, 2.102, 5.345], [4.923, 3.8, 16.714], [9.126, 8.83, 7.503], [5.221, 5.476, 11.062], [10.117, 4.784, 8.227], [3.852, 3.66, 6.514], [1.049, 8.034, 7.569], [3.588, 7.643, 10.758], [8.272, 7.332, 5.502], [5.706, 0.946, 8.072], [7.524, 1.804, 10.062], [0.23, 10.262, 8.675], [5.2, 6.271, 7.128], [8.322, 10.027, 5.307], [3.523, 3.583, 8.074], [0.981, 0.696, 9.701], [10.498, 10.276, 16.737], [3.302, 1.132, 12.453], [10.281, 8.009, 9.944], [2.605, 4.09, 5.602], [10.39, 8.672, 8.505], [2.251, 10.359, 10.354], [9.162, 3.524, 14.671], [6.373, 9.401, 10.647], [8.498, 7.267, 13.845], [7.19, 1.451, 11.612], [1.323, 4.971, 5.976], [8.034, 4.657, 5.699], [4.728, 7.453, 6.123], [4.507, 6.543, 8.576], [7.152, 0.854, 8.823], [3.943, 8.838, 6.418], [1.019, 6.112, 11.757], [4.949, 4.838, 6.424], [10.148, 4.75, 9.833], [9.481, 3.463, 7.523], [6.614, 1.457, 5.626], [8.233, 0.871, 7.604], [0.058, 4.29, 5.237], [7.145, 9.811, 9.325], [1.28, 9.259, 16.962], [4.87, 6.744, 10.177], [1.112, 4.947, 7.604], [1.286, 8.006, 5.957], [0.258, 0.971, 11.122], [3.839, 2.108, 10.043], [4.82, 10.1, 5.992], [6.773, 6.34, 7.39], [8.148, 1.964, 12.749], [0.081, 3.718, 12.235], [9.26, 3.594, 5.906], [5.319, 1.043, 6.482], [2.697, 3.005, 9.324], [6.14, 3.871, 13.482], [4.335, 1.227, 11.257], [9.29, 6.03, 7.587], [9.034, 8.709, 5.878], [0.013, 8.662, 5.229], [8.076, 6.075, 6.506], [2.578, 8.879, 5.568], [1.52, 6.485, 5.479], [8.101, 0.973, 5.981], [6.093, 7.838, 10.59], [0.717, 4.683, 11.079], [10.446, 3.088, 13.72], [0.074, 1.451, 13.665], [3.565, 8.89, 7.998], [4.25, 2.17, 6.086], [4.761, 6.441, 13.774], [7.194, 10.243, 11.807], [6.714, 5.226, 23.065], [7.089, 4.005, 19.891], [4.002, 5.463, 23.165], [8.719, 6.384, 19.394], [7.36, 9.425, 17.524], [3.536, 8.682, 18.424], [9.004, 5.1, 17.825], [4.118, 1.561, 23.204], [8.026, 0.112, 23.207], [7.529, 8.5, 14.423], [1.508, 3.529, 17.294], [0.736, 1.904, 18.641], [5.614, 7.725, 16.512], [6.783, 7.154, 22.378], [1.22, 3.419, 21.596], [5.08, 7.176, 23.598], [10.299, 3.344, 23.184], [6.545, 3.91, 16.309], [1.508, 8.925, 12.569], [6.332, 9.623, 15.635], [9.463, 6.542, 14.909], [5.837, 8.482, 18.391], [8.036, 1.133, 20.752], [2.836, 1.056, 17.497], [9.376, 8.934, 23.0], [1.868, 3.272, 19.728], [3.189, 9.679, 16.049], [2.156, 6.617, 20.033], [7.995, 0.492, 18.8], [7.842, 7.912, 23.771], [8.129, 6.036, 21.234], [8.992, 4.963, 22.759], [5.509, 1.81, 21.771], [2.256, 2.262, 15.859], [2.532, 1.97, 22.123], [4.712, 5.25, 21.35], [0.139, 1.692, 21.01], [2.148, 4.876, 22.602], [2.796, 10.353, 23.364], [8.301, 8.867, 21.29], [6.204, 3.732, 21.617], [7.09, 1.705, 17.631], [3.362, 9.768, 21.008], [5.874, 10.34, 19.535], [10.075, 6.623, 23.244], [3.991, 8.79, 22.834], [7.246, 2.847, 14.581], [7.687, 3.518, 18.138], [4.449, 3.511, 23.679], [5.31, 10.371, 23.325], [7.837, 3.15, 22.663], [5.67, 1.854, 11.857], [9.384, 8.24, 12.791], [3.733, 0.069, 19.075], [1.695, 0.282, 19.566], [9.203, 1.655, 22.541], [10.152, 7.677, 19.253], [0.024, 0.206, 23.152], [2.286, 0.442, 14.774], [1.512, 0.412, 12.647], [6.646, 10.47, 21.699], [1.476, 7.837, 18.555], [7.096, 0.822, 14.836], [2.695, 7.204, 23.06], [1.505, 0.074, 21.631], [4.188, 2.794, 15.687], [1.111, 6.681, 21.853], [5.616, 8.625, 21.431], [10.392, 5.036, 21.116], [6.928, 7.028, 19.03], [0.653, 8.65, 21.967], [4.899, 10.205, 17.03], [4.434, 6.693, 15.581], [1.195, 3.626, 14.638], [9.308, 2.459, 18.678], [0.26, 7.754, 11.676], [4.839, 10.152, 10.71], [6.009, 5.505, 12.746], [9.632, 9.844, 15.503], [4.127, 5.247, 16.601], [9.845, 10.417, 18.234], [1.499, 6.288, 17.421], [2.933, 7.776, 15.288], [0.054, 5.173, 16.142], [4.656, 9.501, 14.46], [4.726, 3.542, 18.285], [2.875, 4.84, 18.63], [8.795, 10.34, 13.657], [3.535, 8.108, 13.164], [0.464, 1.345, 16.602], [7.634, 6.263, 12.945], [3.374, 9.143, 9.696]]}, "structure_after_r2SCAN": {"cell_angstrom": [10.5, 10.5, 29.0], "elements": "O O O Si O O Si Si O O O O O O Si O O Si Si O O O Si O O Si Si Si Si O O O Si Si O O O O O O O O O Si O Si O O O O O O Si Si Si O Si O Si O Si O O Si O Si Si O O O O O O O Hf Hf O O O Hf O O O Hf O Hf Hf O O O O Hf O Hf O O Hf O Hf O Hf O O Hf O Hf O O O O O O Hf O O O O Hf Hf Hf O O O O O Hf O Hf O O O Hf Hf Hf O O Hf O Hf O O O O O Ga O O Ga O Ga O O O O O Dy O O Dy Dy Dy O O Ga", "tags": "01010100010011000111100111110000001010000111001100110011100000001111001121211112211112222111111121111222212212222111221122211112121121122122112111111111111111111111", "positions_angstrom": [[1.491, 1.993, 8.851], [2.054, 3.992, 10.445], [9.067, 2.102, 5.345], [4.679, 3.498, 16.661], [9.126, 8.83, 7.503], [5.15, 5.374, 11.008], [10.117, 4.784, 8.227], [3.852, 3.66, 6.514], [1.049, 8.034, 7.569], [3.539, 7.554, 10.748], [8.272, 7.332, 5.502], [5.706, 0.946, 8.072], [7.516, 1.772, 10.082], [0.226, 10.259, 8.654], [5.2, 6.271, 7.128], [8.322, 10.027, 5.307], [3.523, 3.583, 8.074], [0.974, 0.69, 9.685], [10.268, 9.955, 16.706], [3.221, 1.048, 12.435], [10.257, 7.98, 9.924], [2.605, 4.09, 5.602], [10.39, 8.672, 8.505], [2.225, 10.311, 10.328], [8.992, 3.316, 14.643], [6.31, 9.338, 10.586], [8.334, 7.061, 13.782], [7.135, 1.342, 11.601], [1.323, 4.971, 5.976], [8.034, 4.657, 5.699], [4.728, 7.453, 6.123], [4.507, 6.543, 8.576], [7.152, 0.854, 8.823], [3.943, 8.838, 6.418], [0.957, 6.013, 11.788], [4.949, 4.838, 6.424], [10.128, 4.721, 9.829], [9.481, 3.463, 7.523], [6.614, 1.457, 5.626], [8.233, 0.871, 7.604], [0.058, 4.29, 5.237], [7.106, 9.794, 9.29], [1.054, 8.948, 16.89], [4.837, 6.678, 10.174], [1.112, 4.947, 7.604], [1.286, 8.006, 5.957], [0.236, 0.96, 11.088], [3.822, 2.07, 10.04], [4.82, 10.1, 5.992], [6.773, 6.34, 7.39], [8.073, 1.819, 12.763], [-0.036, 3.608, 12.212], [9.26, 3.594, 5.906], [5.319, 1.043, 6.482], [2.698, 2.991, 9.329], [6.004, 3.67, 13.462], [4.257, 1.132, 11.24], [9.29, 6.03, 7.587], [9.034, 8.709, 5.878], [0.013, 8.662, 5.229], [8.076, 6.075, 6.506], [2.578, 8.879, 5.568], [1.52, 6.485, 5.479], [8.101, 0.973, 5.981], [6.055, 7.773, 10.539], [0.661, 4.584, 11.098], [10.273, 2.898, 13.666], [-0.065, 1.262, 13.611], [3.565, 8.89, 7.998], [4.25, 2.17, 6.086], [4.577, 6.175, 13.716], [7.138, 10.139, 11.761], [6.411, 4.871, 22.972], [6.818, 3.66, 19.811], [3.698, 5.108, 23.072], [8.481, 6.027, 19.324], [7.13, 9.115, 17.439], [3.293, 8.373, 18.317], [8.768, 4.76, 17.744], [3.815, 1.205, 23.111], [7.722, -0.244, 23.114], [7.336, 8.28, 14.324], [1.248, 3.216, 17.248], [0.467, 1.593, 18.587], [5.404, 7.433, 16.4], [6.48, 6.798, 22.286], [0.916, 3.064, 21.503], [4.777, 6.821, 23.505], [9.996, 2.988, 23.091], [6.303, 3.623, 16.273], [1.377, 8.807, 12.494], [6.135, 9.373, 15.552], [9.269, 6.327, 14.862], [5.608, 8.15, 18.281], [7.743, 0.785, 20.67], [2.635, 0.723, 17.394], [9.073, 8.578, 22.907], [1.608, 2.952, 19.659], [2.978, 9.394, 15.989], [1.893, 6.29, 19.956], [7.74, 0.173, 18.716], [7.539, 7.556, 23.678], [7.826, 5.681, 21.141], [8.689, 4.608, 22.666], [5.206, 1.455, 21.678], [2.017, 1.977, 15.82], [2.229, 1.615, 22.03], [4.409, 4.895, 21.257], [-0.153, 1.34, 20.909], [1.844, 4.521, 22.509], [2.493, 9.997, 23.271], [7.998, 8.512, 21.197], [5.9, 3.377, 21.524], [6.855, 1.385, 17.522], [3.067, 9.419, 20.913], [5.614, 10.002, 19.449], [9.772, 6.268, 23.152], [3.688, 8.435, 22.741], [7.075, 2.613, 14.557], [7.442, 3.197, 18.071], [4.146, 3.155, 23.586], [5.006, 10.016, 23.232], [7.534, 2.795, 22.57], [5.613, 1.719, 11.836], [9.24, 8.05, 12.757], [3.489, -0.256, 19.012], [1.456, -0.019, 19.47], [8.9, 1.3, 22.448], [9.903, 7.324, 19.134], [-0.279, -0.15, 23.059], [2.093, 0.182, 14.699], [1.442, 0.282, 12.62], [6.342, 10.115, 21.606], [1.243, 7.51, 18.478], [6.909, 0.576, 14.738], [2.392, 6.848, 22.967], [1.202, -0.281, 21.538], [3.943, 2.521, 15.612], [0.808, 6.326, 21.76], [5.313, 8.269, 21.338], [10.091, 4.691, 20.999], [6.707, 6.69, 18.898], [0.35, 8.294, 21.874], [4.689, 9.889, 16.95], [4.205, 6.387, 15.517], [1.013, 3.406, 14.608], [9.037, 2.12, 18.612], [0.139, 7.629, 11.658], [4.78, 10.079, 10.659], [5.873, 5.298, 12.714], [9.38, 9.544, 15.482], [3.911, 4.96, 16.568], [9.604, 10.088, 18.195], [1.299, 5.972, 17.339], [2.718, 7.49, 15.218], [-0.184, 4.899, 16.089], [4.445, 9.237, 14.382], [4.447, 3.198, 18.219], [2.623, 4.52, 18.574], [8.66, 10.132, 13.632], [3.334, 7.837, 13.127], [0.236, 1.02, 16.551], [7.5, 6.056, 12.852], [3.309, 9.049, 9.697]]}, "notes_on_the_results": {"known_limit": "Where our DFT code holds a lanthanide's 4f shell in the core, it uses pslibrary's PAW files with an added f projector. That projector was set by agreement with VASP, so a repeat in VASP isn't wholly independent. "}, "run_times": ["melt and quench of 2 cells with the learned potential PET-MAD, 64 runs (164 atoms): 2,379 to 7,115 s each on 4 vCPUs (AMD EPYC, Intel Xeon).", "r²SCAN relaxation in our DFT code, 128 runs (164 atoms): 133 to 1,207 s each on 16 vCPUs (AMD EPYC, Intel Xeon).", "HSE06 single point in our DFT code, 4 runs (164 atoms): 446 to 975 s each on 16 vCPUs (AMD EPYC, Intel Xeon)."]}